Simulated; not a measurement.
{"formula": "Sr4TiN4", "space_group": "P-1", "property": "band gap under pressure", "method": {"name": "r²SCAN, from cells of slightly less and more volume with the shape and atoms relaxed, at 0 K", "program": "dft", "known_error": "In our tests of r²SCAN on nine mostly stiff crystals without moments, the gap's dE/d ln V was on average 1.0 eV from the measured one and its dE/dP 7 meV per GPa, though a soft crystal's error per GPa can be many times that."}, "notes": ["The remaining notes are on the crystal's structure and ground state.", "The gap in r²SCAN is typically 20 to 30% too narrow, by our tests."], "structure": {"cell": {"a": 6.306, "b": 6.431, "c": 9.255, "alpha": 72.45, "beta": 80.3, "gamma": 67.82}, "sites": [["Sr", "2i", 0.2185, 0.4331, 0.3379], ["Sr", "2i", 0.2258, 0.9601, 0.1173], ["Sr", "2i", 0.2686, 0.7787, 0.5297], ["Sr", "2i", 0.2758, 0.5091, 0.9321], ["Ti", "2i", 0.2747, 0.1539, 0.7448], ["N", "2i", 0.0372, 0.2905, 0.8876], ["N", "2i", 0.0956, 0.1785, 0.583], ["N", "2i", 0.4645, 0.3494, 0.6913], ["N", "2i", 0.4684, 0.8365, 0.8507]], "relaxed_in": "r²SCAN", "starting_structure": "a calculated one from the Materials Project"}, "values": {"gap_slope_with_pressure_meV_per_GPa": 31.4, "gap_slope_with_log_volume_eV": -2.46, "least_direct_gap_slope_with_log_volume_eV": -2.94, "hydrostatic_bulk_modulus_GPa": 78.2}, "ground_state": {"method": "r²SCAN", "program": "dft", "energy_above_hull_meV_per_atom": 0, "band_gap_eV": 1.42, "magnetic_order": "none"}, "notes_on_the_results": {"notes": ["With 2% less and more volume (steps of 0.02 in ln V), and the shape and atoms relaxed, the pressure changes by +1.63 and −1.50 GPa, which is a bulk modulus of 78.2 GPa. Each 1% of volume changes a by 0.35%, b by 0.27% and c by 0.41%, and the angles too.", "The r²SCAN gap changes by +50 meV when squeezed and by −48 meV when stretched, so dE/d ln V is −2.46 eV and dE/dP is 31.4 meV per GPa.", "The least direct gap changes by +59 meV when squeezed and by −58 meV when stretched, so its dE/d ln V is −2.94 eV and its dE/dP is 37.6 meV per GPa."]}, "run_times": {"this_property": ["r²SCAN relaxation in a fixed cell, 9 runs (18 atoms, 140 k-points): from 20 s (1 step) to 61 s (5 steps) on 16 vCPUs (AMD EPYC), summing to 6.6 min.", "r²SCAN single point with band energies, 3 runs (18 atoms, 32 k-points): from 11 s (bands at 77 k-points) to 17 s (bands at 78 k-points) on 16 vCPUs (AMD EPYC), summing to 43 s.", "Together these used 1.9 vCPU-hours."]}}